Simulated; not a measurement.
{"formula": "KLi6RhO6", "space_group": "R-3m", "property": "optical response and colour of a metal", "method": {"name": "r²SCAN", "program": "dft", "known_error": "In our tests on 21 metals, its reflectance near 633 nm missed the measured one by 4 percentage points in the median, but by 19 to 28 in copper, TiN and AuAl₂, and in an earlier test by 38 in VN."}, "notes": ["The spectrum is that of independent particles, without local fields or spin–orbit coupling. The free electrons' damping isn't calculated, but taken as 0.1 eV. The transitions between bands are smeared by 0.1 eV, and their lifetimes, which would smooth peaks and dips, are left out.", "A reflectance is a flat surface's at normal incidence, and the colour is that of its mirror reflection in daylight. They and ε are means over polarisations. The film is free-standing and has that mean ε, and the sunlight is AM1.5G. The sphere is far smaller than the wavelength, and a value for a range is a mean over photon energy. The dip is the lowest clear local minimum from 390 to 750 nm, and its place is only rough.", "These are the figures of the magnetic order that is given, and can change much with that order. The plasma energy and colour can be far off if the moments are false.", "The lowest plasmon is taken as the first energy at which ε₁ rises through zero with an ε₂ under 2, or under 5 if that zero is sharp. The strongest peak of energy loss can lie far higher.", "The remaining notes are on the crystal's structure and ground state.", "Without a U, r²SCAN can turn an insulating oxide or halide with moments into a metal.", "r²SCAN can give a metal moments that are too large, or that the real one lacks, and can choose the wrong order."], "caution": "The crystal's structure or ground state is in some doubt; see the notes after the results.", "values": {"unscreened_plasma_energy_of_free_electrons_eV": 0.91, "least_unscreened_plasma_energy_over_polarisations_eV": 0.75, "polarisation_of_plasmon_and_onset": "across c", "lowest_plasmon_eV": 0.67, "interband_onset_eV": null, "width_of_clear_window_above_plasmon_eV": 0.65, "reflectance_percent": {"450 nm": 6, "550 nm": 14, "633 nm": 24, "650 nm": 24}, "permittivity_at_633_nm": {"ε1": 3.8, "ε2": 5.2}, "dip_in_reflectance": {"wavelength_nm": 450, "reflectance_percent": 6}, "interband_ε2": {"0.5 eV": 1.8, "0.75 eV": 0.0, "1 eV": 0.03, "1.25 eV": 0.41, "1.5 eV": 2.3, "2 eV": 4.9, "3 eV": 0.17, "5 eV": 3.8}, "colour_CIELAB": {"L*": 47, "a*": 8, "b*": 22, "C*": 24}, "sunlight_absorbed_by_an_opaque_piece_percent": 82, "daylight_through_a_10_nm_film_percent": 73, "width_of_hyperbolic_range_eV": 0.08, "absorption_of_a_small_sphere_in_water_um2_per_um3": {"400 to 700 nm": 10, "700 to 1350 nm": 2.3}, "mean_interband_ε2_from_800_to_2500_nm": 0.53}, "structure": {"cell": {"a": 8.127, "c": 7.09}, "sites": [["K", "3a", 0, 0, 0], ["Li", "18g", 0.3376, 0, 0.5], ["Rh", "3b", 0, 0, 0.5], ["O", "18h", 0.1173, 0.8827, 0.657]], "relaxed_in": "r²SCAN", "starting_structure": "a guess, made by putting other elements into another crystal's structure, and relaxing or resizing it with learned potentials"}, "ground_state": {"method": "r²SCAN", "program": "dft", "energy_above_hull_meV_per_atom": 0, "magnetic_order": "ferromagnetic"}, "notes_on_the_results": {"notes": ["The free electrons' plasma energy is 0.91 eV (1.0 across c and 0.7 along c). The plasmon is given for light polarised across c, where the crystal conducts best. With the transitions between bands, the lowest plasmon lies at 0.67 eV, where that polarisation's ε₁ rises through zero and ε₂, with the free electrons' part, is 0.34. By axis, the lowest plasmons are: 0.67 eV across c and 0.54 eV along c.", "Up to 8 eV, the mean ε₂ of the transitions between bands has local peaks of 5.2 at 1.9 eV, 7.1 at 4.5 eV and 3.4 at 6.3 eV. For light polarised across c, the ε₂ of the transitions between bands is already over 1 at 0.3 eV, the lowest energy that is looked at, so no onset is given. But it falls under 1 higher up. Counting only energies below 5 eV, it stays there longest from 2.73 eV, and that stretch ends at 3.57 eV. It stays under 1 from the plasmon up to 1.32 eV, which is a clear window of 0.65 eV.", "Between 0.5 and 5 eV, a small sphere of it in water absorbs with its most prominent peak at 0.57 eV, where its cross-section for each volume is 40 μm² per μm³ and ε is −3.3 + 0.95i for the polarisation that absorbs most. By 5 eV that cross-section has risen further, to 66. The sphere's plasmon needs ε₁ near −3.5 and a small ε₂.", "From 0.57 eV to 0.65 eV the crystal is hyperbolic: ε₁ is negative for one polarisation and positive for another, and in both larger in size than ε₂. The loss matters least at 0.60 eV, where ε is −2.0 + 0.64i across c and 1.4 + 0.33i along c. Its lower end is set by the positive ε₁, and just beyond it ε is 0.48 + 0.55i along c. Its upper end is set by the negative ε₁, and just beyond it ε is −0.31 + 0.38i across c.", "The remaining notes are on the crystal's structure and ground state.", "The Rh ions lie on a symmetry axis and, by a rough count from the net moment, may have their d level partly filled. Uniform strains that split it led to no clearly lower state, but no run started from a Jahn–Teller distortion that alternates from ion to ion. So r²SCAN could have missed a gap that needs such a distortion, or an order of the orbitals or charges.", "The ground state's Fermi level lies about 0.3 eV above a gap of about 0.3 eV, with 1 electron between them for every 14 atoms, and about 0.4 eV below a gap of about 1.9 eV, with 2 holes between them for every 14 atoms.", "The ground state leaves out spin–orbit coupling, which is strong on Rh, and can change or remove the moments, and with them the order and any gap."]}, "run_times": {"this_property": ["r²SCAN single point with independent-particle optics (14 atoms, 1,024 k-points, 93 bands, k·p interpolation between the k-points, spin-polarised): 94 s on 16 vCPUs (Intel Xeon)."]}}